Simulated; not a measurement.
{"series": "PtS₂ on one layer, parallel, on a common lattice", "what_changes": "the lower layer", "about": "These values are gathered from the members' own records, and the series may have further members that aren't given here. A pair of members is compared in the methods that have both. The methods disagree on it if two put it in opposite orders, each by more than any stated margin, and it's otherwise too close to tell if one is within that margin. Signs are counted likewise. A percentage is null where the mean size is within the margin. Agreement between methods doesn't show that they're right.", "quantities": [{"quantity": "the size of the change in the potential's step between the two hollow stackings, in mV", "methods_and_checks": ["Plane-wave PAW DFT in VASP, for free-standing layers with static nuclei, each in its method's own structure. Any values in HSE06 or the RPA are instead single points on the r²SCAN+rVV10 structures. Each layer's type of structure is assumed, and it may never have been made in that form. r²SCAN+rVV10's steps are 10% off measured ones in bilayers and 20% in thicker stacks, for BN and dichalcogenides. It puts MoS₂'s above those of WS₂, MoSe₂ and WSe₂, where the one study of all four puts it lowest. Barriers, binding energies and gaps weren't checked against measurements, and the one wall's width that was is 51% too large. "], "members": [{"member": "GaS", "r²SCAN+rVV10": 104.3, "LDA": 174.9, "HSE06-D3(BJ)": 89.9}, {"member": "H-MoTe₂", "r²SCAN+rVV10": 180.6, "LDA": 275.7, "HSE06-D3(BJ)": 180.3}, {"member": "HfS₂", "r²SCAN+rVV10": 68.0, "LDA": 129.2, "HSE06-D3(BJ)": 72.6}], "agreement": {"margin": 1.0, "all methods": {"on_each_member's_sign": {"agree": 3, "disagree": 0}, "on_each_pair's_order": {"agree": 3, "disagree": 0}}, "LDA against r²SCAN+rVV10": {"on_each_member's_sign": {"agree": 3, "disagree": 0}, "on_each_pair's_order": {"agree": 3, "disagree": 0}, "mean_difference": 75.6, "mean_absolute_difference_as_percent_of_the_mean_size": 64.3, "mean_absolute_difference_in_changes_between_members_as_percent_of_their_mean_size": 30.1}, "HSE06-D3(BJ) against r²SCAN+rVV10": {"on_each_member's_sign": {"agree": 3, "disagree": 0}, "on_each_pair's_order": {"agree": 3, "disagree": 0}, "mean_difference": -3.37, "mean_absolute_difference_as_percent_of_the_mean_size": 5.5, "mean_absolute_difference_in_changes_between_members_as_percent_of_their_mean_size": 16.9}}}, {"quantity": "the barrier to sliding out of the lower hollow, in meV per cell"}, {"quantity": "the binding energy, in meV/Å²"}, {"quantity": "the spacing in the lower hollow, in Å", "methods_and_checks": ["Plane-wave PAW DFT in VASP, for free-standing layers with static nuclei, each in its method's own structure. Any values in HSE06 or the RPA are instead single points on the r²SCAN+rVV10 structures. Each layer's type of structure is assumed, and it may never have been made in that form. r²SCAN+rVV10's steps are 10% off measured ones in bilayers and 20% in thicker stacks, for BN and dichalcogenides. It puts MoS₂'s above those of WS₂, MoSe₂ and WSe₂, where the one study of all four puts it lowest. Barriers, binding energies and gaps weren't checked against measurements, and the one wall's width that was is 51% too large. "], "members": [{"member": "GaS", "r²SCAN+rVV10": 3.06, "LDA": 2.816}, {"member": "H-MoTe₂", "r²SCAN+rVV10": 3.153, "LDA": 2.84}, {"member": "HfS₂", "r²SCAN+rVV10": 2.933, "LDA": 2.647}, {"member": "PtS₂", "r²SCAN+rVV10": 2.773, "LDA": 2.206}], "agreement": {"margin": 0.005, "all methods": {"on_each_member's_sign": {"agree": 4, "disagree": 0}, "on_each_pair's_order": {"agree": 6, "disagree": 0}}, "LDA against r²SCAN+rVV10": {"on_each_member's_sign": {"agree": 4, "disagree": 0}, "on_each_pair's_order": {"agree": 6, "disagree": 0}, "mean_difference": -0.353, "mean_absolute_difference_as_percent_of_the_mean_size": 11.8, "mean_absolute_difference_in_changes_between_members_as_percent_of_their_mean_size": 78.6}}}, {"quantity": "the gap in the hollow that is lower in r²SCAN+rVV10, in eV", "methods_and_checks": ["Plane-wave PAW DFT in VASP, for free-standing layers with static nuclei, each in its method's own structure. Any values in HSE06 or the RPA are instead single points on the r²SCAN+rVV10 structures. Each layer's type of structure is assumed, and it may never have been made in that form. r²SCAN+rVV10's steps are 10% off measured ones in bilayers and 20% in thicker stacks, for BN and dichalcogenides. It puts MoS₂'s above those of WS₂, MoSe₂ and WSe₂, where the one study of all four puts it lowest. Barriers, binding energies and gaps weren't checked against measurements, and the one wall's width that was is 51% too large. "], "members": [{"member": "GaS", "r²SCAN+rVV10": 1.676, "LDA": 1.395, "HSE06": 2.239}, {"member": "H-MoTe₂", "r²SCAN+rVV10": 0.831, "LDA": 0.833, "HSE06": 1.163}, {"member": "HfS₂", "r²SCAN+rVV10": 1.194, "LDA": 0.595, "HSE06": 1.71}, {"member": "PtS₂", "r²SCAN+rVV10": 1.227, "LDA": 0.623, "HSE06": 1.799}], "agreement": {"margin": 0.02, "all methods": {"on_each_member's_sign": {"agree": 4, "disagree": 0}, "on_each_pair's_order": {"agree": 3, "disagree": 2, "too_close_to_tell": 1}}, "LDA against r²SCAN+rVV10": {"on_each_member's_sign": {"agree": 4, "disagree": 0}, "on_each_pair's_order": {"agree": 4, "disagree": 2}, "mean_difference": -0.37, "mean_absolute_difference_as_percent_of_the_mean_size": 30.2, "mean_absolute_difference_in_changes_between_members_as_percent_of_their_mean_size": 83.2}, "HSE06 against r²SCAN+rVV10": {"on_each_member's_sign": {"agree": 4, "disagree": 0}, "on_each_pair's_order": {"agree": 6, "disagree": 0}, "mean_difference": 0.496, "mean_absolute_difference_as_percent_of_the_mean_size": 40.2, "mean_absolute_difference_in_changes_between_members_as_percent_of_their_mean_size": 29.9}}}]}